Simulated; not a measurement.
{"formula": "Mg2FeNbO6", "space_group": "R3", "property": "lattice thermal conductivity", "of": {"temperature_K": 600}, "method": {"name": "the phonons' Boltzmann equation with three-phonon, four-phonon and isotope scattering but none by spins, and wave-like tunnelling between branches, on forces from r²SCAN+U", "program": "The DFT code, phono3py 4.13 and FourPhonon 1.3, with our own scripts for the force constants", "known_error": "In our test of r²SCAN near 300 K on 7 crystals with such strongly damped phonons, it was typically a factor of 1.4 from the measured value, and mostly too low. None of those was a metal or a magnet, or held hydrogen."}, "notes": ["The crystal is taken as perfectly ordered, and any mixing of its elements on one kind of site, as in a solid solution, would usually lower the conductivity, and greatly if their masses differ widely.", "The conductivity is a mean over directions, for the perfect lattice as it is at 0 K, whether or not that survives to this temperature.", "The force constants were fitted to the forces in 70 randomly displaced supercells, with Born charges found by perturbation theory with PBEsol+U, on the crystal as relaxed in that, with a U of 3.5 eV on Fe.", "The forces are those of the antiferromagnetic state that was calculated, at 0 K. Heat that the spins carry is left out, and so is their scattering of phonons. That scattering would lower the lattice's part, above all where the spins are disordered. In our test at 300 K, MnF₂, MnO and MnTe, and NiO and Fe₂O₃ with a U, came out at 0.7 to 1.4 times their measured conductivities, but Cr₂O₃ at 3.4 times.", "The strongest bonds set the cubic forces' share, which says little of a loosely held atom.", "The carriers' medians are weighted by the heat that each mode carries, and that of the free path needn't be the product of the other two. These medians follow whichever modes still carry the heat, so more scattering can raise them.", "Branches are counted from the lowest at each wavevector.", "The phonons' mesh has 1,089 wavevectors, and a listed mode's share of the heat is that of all its equivalent wavevectors together. The modes nearest Γ also stand for the longer waves that the mesh misses, so their shares, and those of the lowest frequencies, depend on the mesh.", "Tunnelling between branches is in the conductivity, and is left out of the shares of the heat and of the medians.", "An element's sites are numbered in the order in which the structure lists them.", "The heat capacity and the diffusivity too are the vibrations' alone.", "Wavevectors q are in the reciprocal axes of the conventional cell.", "The remaining notes are on the crystal's structure and ground state.", "In our tests on oxides, the gap in r²SCAN with a U missed measured ones by 0.5 eV on average, and was about as often too wide as too narrow.", "r²SCAN+U can choose the wrong magnetic order, or give one to a crystal that really has none."], "caution": "Some of these results are doubtful; see the notes after them.", "values": {"conductivity_W_per_m_K": 3.9, "conductivity_by_axis_W_per_m_K": {"a": 3.9, "b": 3.9, "c": 3.8}, "isotopically_pure_conductivity_W_per_m_K": 3.9, "conductivity_in_100_nm_grains_W_per_m_K": 3.1, "conductivity_by_axis_within_one_100_nm_grain_W_per_m_K": {"a": 3.2, "b": 3.2, "c": 2.9}, "frequency_below_which_heat_is_carried_in_100_nm_grains_cm-1": {"50%": 95, "90%": 245}, "percent_of_heat_by_the_lowest_three_branches_in_100_nm_grains": 84, "lattice_thermal_diffusivity_mm2_per_s": 1.1, "isochoric_heat_capacity_MJ_per_m3_K": 3.61, "heat_carriers": {"median_free_path_nm": 19, "median_speed_km_per_s": 4.2, "median_lifetime_ps": 3.4, "percent_of_heat_capacity_that_carries_half_the_heat": 0.46}, "frequency_below_which_heat_is_carried_cm-1": {"50%": 82, "90%": 195}, "percent_of_heat_by_frequency_cm-1": {"0 to 50": 21, "50 to 100": 40, "100 to 150": 24, "150 to 200": 5, "200 to 250": 2, "250 to 300": 2, "300 to 350": 2, "over 350": 4}, "percent_of_heat_by_branch": {"1": 20, "2": 38, "3": 30, "4": 2, "5": 1, "6": 2, "7 to 30": 8}, "modes_that_carry_the_most_heat": [{"branch": 3, "at": "q = (1/11, 0, 0)", "equivalent_wavevectors": 6, "frequency_cm-1": 56, "speed_km_per_s": 8.1, "lifetime_ps": 12, "percent_of_heat": 8.2}, {"branch": 2, "at": "q = (1/11, 0, 1/3)", "equivalent_wavevectors": 6, "frequency_cm-1": 47, "speed_km_per_s": 4.4, "lifetime_ps": 23, "percent_of_heat": 5.2}, {"branch": 2, "at": "q = (1/11, 0, 0)", "equivalent_wavevectors": 6, "frequency_cm-1": 30, "speed_km_per_s": 4.4, "lifetime_ps": 22, "percent_of_heat": 4.6}, {"branch": 3, "at": "q = (0, 0, 1/3)", "equivalent_wavevectors": 2, "frequency_cm-1": 62, "speed_km_per_s": 7.6, "lifetime_ps": 15, "percent_of_heat": 4.3}, {"branch": 2, "at": "q = (0, 1/11, 1/3)", "equivalent_wavevectors": 6, "frequency_cm-1": 48, "speed_km_per_s": 4.5, "lifetime_ps": 15, "percent_of_heat": 3.4}, {"branch": 3, "at": "q = (1/11, 0, 1/3)", "equivalent_wavevectors": 6, "frequency_cm-1": 82, "speed_km_per_s": 7.5, "lifetime_ps": 3.7, "percent_of_heat": 2.3}, {"branch": 1, "at": "q = (1/11, 0, 0)", "equivalent_wavevectors": 6, "frequency_cm-1": 29, "speed_km_per_s": 4.3, "lifetime_ps": 11, "percent_of_heat": 2.3}, {"branch": 1, "at": "q = (0, 1/11, 1/3)", "equivalent_wavevectors": 6, "frequency_cm-1": 47, "speed_km_per_s": 4.4, "lifetime_ps": 10, "percent_of_heat": 2.2}], "heat_capacity_weighted_anharmonic_linewidth_percent_of_frequency": 4.1, "cubic_forces_at_classical_thermal_displacements_percent_of_harmonic": 21, "four_phonon_percent_of_heat_carrying_phonons_scattering": 9, "tunnelling_percent_of_conductivity": 18}, "structure": {"cell": {"a": 5.14, "c": 13.893}, "sites": [["Mg", "3a", 0, 0, 0], ["Mg", "3a", 0, 0, 0.4965], ["Fe", "3a", 0, 0, 0.7126], ["Nb", "3a", 0, 0, 0.2086], ["O", "9b", 0.0366, 0.3481, 0.2705], ["O", "9b", 0.0411, 0.6827, 0.7724]], "relaxed_in": "r²SCAN+U (U = 2.5 eV on Fe)", "starting_structure": "a calculated one from the Alexandria database"}, "ground_state": {"method": "r²SCAN+U", "program": "dft", "energy_above_hull_meV_per_atom": 33, "magnetic_order": "antiferromagnetic"}, "notes_on_the_results": {"notes": ["The conductivity would be 8% higher without four-phonon scattering, and unchanged in the relaxation-time approximation.", "Our own correction for the longest sound waves, which phono3py's mesh samples poorly, gives 13% of the conductivity.", "The grains' walls are taken to scatter every phonon. The conductivity in grains includes 0.70 W/(m K) of tunnelling, which was calculated again with the walls' scattering added to the modes' widths. The values by axis within one grain include tunnelling.", "Tunnelling isn't calculated again for the mean values without four-phonon scattering and with one isotope of each element, but is held at 0.70 W/(m K).", "By the fitted force constants, the lowest optical mode at Γ is 209 cm⁻¹, moving the atoms mostly along c, with 47% of its kinetic energy on Fe, 30% on Mg (20% on Mg2) and 14% on Nb; and the lowest mode of the waves that double the cell, at q = (0, 0, 3/2), is 128 cm⁻¹, moving the atoms mostly perpendicular to c, with 48% of its kinetic energy on Nb, 28% on O (17% on O1 and 11% on O2), 13% on Mg (12% on Mg2) and 10% on Fe. A mode can be low because its atoms are heavy, so these shares needn't show which atom is held most loosely.", "At 600 K its phonons are strongly damped. Heat then also shifts their frequencies, which is left out, and can change the value by a third or more.", "A separate calculation of its harmonic spectrum, by frozen waves, found no imaginary mode at its own wavevectors."]}, "run_times": {"this_property": ["Drawing of randomly displaced supercells: 3 s on 4 vCPUs (Intel Xeon).", "r²SCAN+U single point, 74 runs (spin-polarised): from 10 s (60 atoms, 2×2×2 k-mesh) to 45 s (100 atoms, 2×2×2 k-mesh) on 16 vCPUs, summing to 30 min.", "PBEsol+U single point (20 atoms, 49 k-points, spin-polarised): 12 s on 4 vCPUs (AMD EPYC).", "PBEsol+U single point (20 atoms, 242 k-points, spin-polarised): 13 s on 16 vCPUs (AMD EPYC).", "PBEsol+U relaxation (20 atoms, 49 k-points, spin-polarised, 6 steps): 10 s on 16 vCPUs (AMD EPYC).", "PBEsol+U single point with band energies, 3 runs (20 atoms, 242 k-points, spin-polarised): from 13 s (bands at 15 k-points) to 20 s (bands at 52 k-points) on 16 vCPUs (AMD EPYC), summing to 51 s.", "PBEsol+U DFPT permittivity and Born charges with their ground state (20 atoms, 81 k-points, further k-points of its own for the field's response, spin-polarised): 36 s on 16 vCPUs (AMD EPYC).", "phono3py and FourPhonon, phonon Boltzmann transport with three-phonon scattering and randomly sampled four-phonon processes, after a fit of force constants to given forces (10 atoms, 1,089 three-phonon q-points): 4.3 min on 16 vCPUs (AMD EPYC).", "Together these used 9.6 vCPU-hours."]}}